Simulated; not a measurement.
{"formula": "Ag4Au8Sb", "space_group": "Pmm2", "property": "relaxed structure and formation energy", "method": {"name": "r²SCAN", "program": "dft", "known_error": "On alloys and other crystals with few anions or none in our tests, it missed measured formation enthalpies by 0.05 eV per atom and volumes by 1.5% on average. Its competing phases and elements may have used any of our builds. Put on one zero, their energies agreed within 0.13 meV per atom in nine of ten, but about one magnetic run in fifty ended in another state."}, "notes": ["A learned potential took the relaxation's first steps, and DFT finished it. No distortion of lower symmetry was looked for, except any that an order of spins or orbitals brings, so the crystal may be unstable against one.", "The values with spin–orbit coupling rest on a further run, with no atom moved. All the others leave it out.", "The hull is built from a list of measured and predicted phases of these elements, in the same method. Most of those were relaxed by a learned potential and then loosely by DFT, which in a few left the potential's cell as it was.", "In our tests the cohesive energies of 22 transition metals missed by 0.4 eV per atom on average, and a compound carries its elements' errors in proportion.", "The states at the Fermi level are averaged over about 0.1 eV.", "A label such as Ag1 counts that element's sites, in the structure's order.", "The formation energy is relative to fcc Ag, fcc Au and rhombohedral Sb.", "Our list of phases has no other structure of this formula, so none was compared."], "values": {"formation_energy_eV_per_atom": 0.005, "energy_above_hull_meV_per_atom": 71, "cohesive_energy_eV_per_atom": 3.18, "band_gap_eV": 0.0, "states_at_fermi_level_per_eV_per_atom": 0.28, "unenhanced_sommerfeld_coefficient_mJ_per_K2_per_mol_of_atoms": 0.65, "density_g_per_cm3": 14.43, "volume_Å3_per_atom": 18.84, "magnetic_order": "none", "formation_energy_with_spin_orbit_eV_per_atom": 0.01, "band_gap_with_spin_orbit_eV": 0.0, "states_at_fermi_level_with_spin_orbit_per_eV_per_atom": 0.29, "dimensions_of_bonding": 3, "is_polar": true, "nearest_neighbours_Å": {"Au–Sb": 2.77, "Au–Au": 2.82, "Ag–Au": 2.87, "Ag–Ag": 2.93}, "neighbours": {"Ag1, Ag2 and Ag3": "10 Au at 2.87 to 2.93 Å and 2 Ag at 2.93 Å [anticuboctahedron]", "Ag4": "2 Ag at 2.93 Å, 6 Au (4 at 2.99 and 2 at 3.06 Å) and 4 Sb at 3.22 Å", "Au1 and Au8": "4 Ag at 2.87 to 2.93 Å and 8 Au at 2.90 to 2.96 Å [anticuboctahedron]", "Au2": "1 Sb at 2.77 Å, 4 Au (2 at 2.82 and 2 at 2.93 Å) and 6 Ag (2 at 2.88 and 4 at 2.99 Å)", "Au3, Au5 and Au7": "6 Au at 2.82 to 2.97 Å and 6 Ag at 2.89 to 3.06 Å [anticuboctahedron]", "Au4": "8 Au (4 at 2.86, 2 at 2.93 and 2 at 2.97 Å) and 2 Ag at 2.93 Å", "Au6": "6 Au (4 at 2.86 and 2 at 2.93 Å), 2 Ag at 2.87 Å and 2 Sb at 2.92 Å", "Sb": "3 Au (1 at 2.77 and 2 at 2.92 Å), 2 Sb at 2.93 Å and 4 Ag at 3.22 Å"}, "lowest_mixture_of_other_formulas": [{"formula": "Ag2Au3", "space_group": "P4/m", "share_of_atoms": 0.577, "formation_energy_eV_per_atom": -0.071, "structure_is_from": "OQMD"}, {"formula": "AgAu3", "space_group": "Pm-3m", "share_of_atoms": 0.308, "formation_energy_eV_per_atom": -0.06, "structure_is_from": "the Materials Project"}, {"formula": "AuSb2", "space_group": "Pa-3", "share_of_atoms": 0.115, "formation_energy_eV_per_atom": -0.059, "structure_is_from": "the Materials Project"}], "energy_above_that_mixture_meV_per_atom": 71}, "structure": {"cell": {"a": 2.925, "b": 4.707, "c": 17.79}, "sites": [["Ag", "1a", 0, 0, 0], ["Ag", "1b", 0, 0.5, 0.1883], ["Ag", "1c", 0.5, 0, 0.4236], ["Ag", "1d", 0.5, 0.5, 0.6268], ["Au", "1a", 0, 0, 0.2824], ["Au", "1a", 0, 0, 0.5632], ["Au", "1b", 0, 0.5, 0.4756], ["Au", "1b", 0, 0.5, 0.9015], ["Au", "1c", 0.5, 0, 0.1404], ["Au", "1c", 0.5, 0, 0.861], ["Au", "1d", 0.5, 0.5, 0.0468], ["Au", "1d", 0.5, 0.5, 0.3309], ["Sb", "1a", 0, 0, 0.7188]], "relaxed_in": "r²SCAN", "before_relaxation": {"source": "a calculated one from the Alexandria database", "space_group": "Pmm2", "cell": {"a": 2.933, "b": 4.774, "c": 17.997}, "sites": [["Ag", "1a", 0, 0, 0], ["Ag", "1b", 0, 0.5, 0.1891], ["Ag", "1c", 0.5, 0, 0.4232], ["Ag", "1d", 0.5, 0.5, 0.6291], ["Au", "1a", 0, 0, 0.2819], ["Au", "1a", 0, 0, 0.5634], ["Au", "1b", 0, 0.5, 0.4765], ["Au", "1b", 0, 0.5, 0.9022], ["Au", "1c", 0.5, 0, 0.1403], ["Au", "1c", 0.5, 0, 0.8603], ["Au", "1d", 0.5, 0.5, 0.0475], ["Au", "1d", 0.5, 0.5, 0.3319], ["Sb", "1a", 0, 0, 0.7188]]}}, "notes_on_the_results": {"notes": ["No lower state came from starting with parallel spins."]}, "run_times": {"relaxation_and_ground_state": ["The learned potential PET-MAD, first guess at the structure, which DFT may not use (13 atoms): 14 s on 4 vCPUs (AMD EPYC).", "r²SCAN single point, 4 runs (13 atoms): from 17 s (120 k-points, light settings) to 76 s (120 k-points, spin-polarised, light settings) on 4 vCPUs, summing to 2.5 min.", "r²SCAN single point (13 atoms, 336 k-points): 12 s on 16 vCPUs (AMD EPYC).", "r²SCAN relaxation, 2 runs (13 atoms): 15 s (176 k-points, 5 steps) and 50 s (336 k-points, 4 steps) on 16 vCPUs.", "r²SCAN single point with band energies (13 atoms, 196 k-points, bands at 198 k-points): 25 s on 16 vCPUs (AMD EPYC).", "r²SCAN single point with density of states (13 atoms, 72 k-points, 576-point k-mesh for the density of states): 24 s on 16 vCPUs (Intel Xeon).", "r²SCAN+SOC single point with density of states (13 atoms, 72 k-points, 576-point k-mesh for the density of states): 51 s on 16 vCPUs (AMD EPYC).", "Together these used 58 vCPU-minutes."]}}